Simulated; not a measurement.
{"formula": "SrTe", "space_group": "Pm-3m", "property": "electronic permittivity and Born charges", "method": {"name": "HSE06 perturbation theory, with the ions held, on the structure from r²SCAN+rVV10", "program": "dft", "known_error": "In our tests of HSE06 on 19 crystals without moments, the electronic permittivity was typically 2% from the measured one, and at worst 35% too low."}, "notes": ["The indices and the reflectance, at normal incidence, hold well below the gap and above the vibrations, and the polarisability is by Clausius and Mossotti's relation.", "The structure's stability wasn't tested in HSE06.", "The values leave out spin–orbit coupling.", "The remaining notes are on the crystal's structure and ground state.", "A real form can lie above another if it is made at high pressure or temperature. DFT can also misrank two forms, as r²SCAN puts rutile above anatase, and hcp Co above bcc.", "Without spin–orbit coupling, a narrow gap in r²SCAN+rVV10 of a compound of Sb, Te, Hg or Tl can be too wide as well as too narrow."], "caution": "Some of these results are doubtful; see the notes after them.", "structure": {"cell": {"a": 4.052}, "sites": [["Sr", "1a", 0, 0, 0], ["Te", "1b", 0.5, 0.5, 0.5]], "relaxed_in": "r²SCAN+rVV10", "starting_structure": "a calculated one from the Materials Project"}, "values": {"electronic_permittivity": 6.78, "refractive_index": 2.6, "principal_refractive_indices": [2.605, 2.605, 2.605], "birefringence": 0.0, "reflectance_below_the_gap": 0.198, "electronic_polarisability_Å3_per_formula_unit": 10.5, "electronic_permittivity_tensor": [[6.78, 0, 0], [0, 6.78, 0], [0, 0, 6.78]], "born_charges_e": [{"site": "Sr", "mean": 2.77}, {"site": "Te", "mean": -2.77}]}, "measured": ["Measured on SrTe (Fm-3m): refractive index 2.41 (at 589 nm).", "Measured on SrTe (Fm-3m): refractive index 2.408 (at 589 nm)."], "ground_state": {"method": "r²SCAN+rVV10", "program": "dft", "energy_above_hull_meV_per_atom": 250, "magnetic_order": "none"}, "notes_on_the_results": {"notes": ["Where the gap without exact exchange is narrow or closed, as it is here, HSE06's electronic permittivity can be far off.", "The remaining notes are on the crystal's structure and ground state.", "The crystal lies 250 meV per atom above another structure of this formula, one from the Materials Project in space group Fm-3m."]}, "run_times": {"this_property": ["HSE06 single point (2 atoms, 108 k-points): 7 s on 16 vCPUs (Intel Xeon).", "HSE06 DFPT permittivity and Born charges with their ground state (2 atoms, 108 k-points, 1,960-point k-mesh for the field's response in a reduced basis, 3,072-point k-mesh for the sum of the electric susceptibility, 3×3×3 k-mesh for the exact exchange in that response): 3.2 min on 16 vCPUs (Intel Xeon).", "Together these used 53 vCPU-minutes."]}}